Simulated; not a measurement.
{"material": "amorphous SiO₂/largely crystalline HfO₂ with an oxide layer of 50% Be and 50% Ga", "family": "dipole layers between amorphous silica and largely crystalline hafnia", "design": {"dopant": "Be", "codopant": "Ga", "share": 50}, "added_cations_1e14_per_cm2": {"Be": 3.63, "Ga": 3.63}, "method": "Learned potentials made this structure. NEP89 quenched the two films, and PET-MAD relaxed them, and then, with every mass set to 25 u, melted the middle of the stack at 5000 K, held it at 3200 K for 4.5 ps, cooled it to 1400 K in 9 ps and then to 100 K, and relaxed it. r²SCAN at 500 eV (PAW, Γ point, dipole correction) then relaxed it for up to 12 steps, towards 0.12 eV/Å. Atoms tagged 0 stayed where the potentials put them, and those tagged 2 moved as one body. The undoped stacks' and crystalline oxides' values were calculated beforehand in the DFT code, with the same PAW files. A threshold shift is the vacuum step of a blank, which is the same stack with a layer of HfO₂, less this stack's.", "check_against_measurements": "This method missed its check: for six elements, differences between mean shifts were 0.32 V off, where 0.25 was allowed and predicting no change gives 0.44. That supports a large change's direction, and not its size. The other quantities are unchecked. No measured shift was compared for Be. No measured shift was compared for Ga.", "limits": "There is no silicon channel, gate metal or fixed charge, and the layer was put at the interface by hand. The potentials have no explicit long-range electrostatics. PET-MAD's energies favour large dipoles more than r²SCAN's do, so it probably exaggerates differences between layers. The slab's free faces can set its gap. The melt's height is fixed by an assumed volume for each oxide, which the added thickness mostly repeats.", "note": "This is one small glass. Its step scatters from glass to glass by 0.6 to 1.2 V, depending on the layer, so only the mean of many is a prediction. A state's shares are as the DFT code divides it among the atoms, and another division would give other shares.", "zero_of_the_shifts": "The blank only adds HfO₂ to HfO₂, which should shift nothing, yet its vacuum step lies 0.26 ± 0.05 V from that of the stack with no layer, for an unknown cause. So the zero of these shifts is unsure by about that much, and those from the blank were mostly more negative than the measured ones.", "threshold_shift_of_all_cells_V": {"mean": 0.03, "standard_error": 0.076, "cells": 126, "mean_from_the_stack_with_no_layer": 0.293}, "r2SCAN": {"vacuum_step_hafnia_less_silica_eV": -1.571, "slab_gap_eV": 4.302, "highest_filled_state_shares": {"O": 0.95, "Si": 0.0, "Hf": 0.05, "Ga": 0.0, "Be": 0.0}, "lowest_empty_state_shares": {"O": 0.44, "Si": 0.0, "Hf": 0.39, "Ga": 0.16, "Be": 0.01}, "threshold_shift_V": -0.373, "largest_force_left_eV_per_angstrom": 0.062, "dopants": {"Be": {"effective_coordination_number": 3.5, "oxygen_bond_angstrom": 1.615, "share_of_its_oxygens_on_Si": 0.27, "share_of_its_oxygens_on_Hf": 0.8}, "Ga": {"effective_coordination_number": 4.13, "oxygen_bond_angstrom": 1.878, "share_of_its_oxygens_on_Si": 0.47, "share_of_its_oxygens_on_Hf": 0.6}}, "Si_O_Si_bridges": 40, "oxygens_on_one_Si": 16, "O_O_bonds": 0}, "structure_from_the_learned_potentials": {"cell_angstrom": [10.5, 10.5, 28.0], "elements": "O O O O O Si Si O Si Si Si Si O O O O O O Si O O O Si O Si Si O Si Si O O O O O O Si O O O O Si O O O O Si Si Si O O O Si Si Si O O O O O O O Si O O O Si O O Si Si O O Hf Hf O Hf Hf O Hf O O O O O Hf O O O O Hf O O Hf Hf Hf Hf Hf O Hf O O Hf Hf O O O O O O O O Hf O O Hf O Hf O O O O O Hf O O Hf O O O O O Hf O O O O Hf O Hf O O O Hf O O O Ga Be Be O Ga O O O O Ga Be O Ga O O Be", "tags": "111000101010110100111100010011000101110011101011010100111101110001110000212121122211121111122121111122212111222222222221211111122122211121121222111111111111111111", "positions_angstrom": [[7.336, 0.572, 9.787], [1.094, 7.936, 9.493], [2.153, 1.592, 18.35], [3.056, 2.138, 5.218], [9.836, 2.84, 7.511], [6.588, 8.017, 8.468], [7.544, 7.47, 12.942], [6.633, 6.939, 7.264], [2.695, 8.215, 9.226], [5.746, 5.693, 6.776], [6.203, 3.616, 10.932], [9.728, 3.36, 5.957], [9.446, 9.761, 10.434], [5.259, 0.254, 11.45], [7.892, 8.933, 8.313], [3.516, 2.267, 16.123], [4.562, 0.267, 6.386], [6.863, 2.815, 7.451], [7.696, 6.142, 10.44], [2.691, 3.246, 11.166], [6.883, 2.41, 11.76], [6.572, 7.219, 9.883], [1.737, 2.535, 6.052], [1.404, 1.349, 7.128], [3.181, 6.99, 6.631], [0.204, 6.569, 9.702], [0.522, 5.616, 8.46], [4.098, 9.515, 7.252], [9.186, 9.788, 12.052], [7.502, 7.104, 14.493], [2.936, 9.624, 8.404], [5.341, 8.984, 8.142], [10.031, 4.957, 6.082], [2.328, 0.751, 11.692], [1.696, 6.51, 6.23], [1.496, 2.083, 11.081], [3.565, 8.193, 10.556], [1.338, 6.275, 18.913], [3.284, 7.019, 8.266], [5.412, 4.876, 8.137], [4.224, 2.56, 14.641], [0.75, 1.768, 9.627], [7.263, 4.594, 10.18], [1.871, 3.975, 6.821], [10.392, 7.931, 16.882], [6.883, 3.196, 5.856], [2.46, 5.641, 17.947], [3.511, 4.235, 12.199], [3.531, 8.483, 6.13], [5.086, 4.35, 11.821], [0.426, 2.668, 5.096], [1.475, 6.37, 12.401], [5.512, 3.273, 8.251], [0.095, 1.511, 8.084], [9.073, 6.643, 9.754], [6.194, 8.209, 12.52], [0.639, 5.88, 11.085], [8.738, 4.18, 14.264], [6.562, 4.777, 5.727], [3.413, 3.666, 13.746], [7.843, 0.158, 12.333], [8.538, 10.164, 9.135], [9.449, 0.382, 7.986], [4.343, 6.039, 6.051], [8.344, 2.953, 5.249], [6.791, 0.847, 11.31], [5.423, 2.803, 9.764], [0.831, 5.512, 13.616], [0.892, 5.282, 6.922], [4.426, 1.811, 6.009], [4.299, 2.592, 7.432], [5.72, 2.302, 5.161], [7.253, 1.797, 22.474], [0.145, 0.942, 18.805], [2.0, 0.653, 22.893], [10.464, 7.721, 18.783], [3.752, 1.804, 22.473], [5.548, 4.5, 19.31], [0.116, 0.51, 15.054], [1.997, 5.907, 22.901], [0.25, 3.057, 20.895], [9.0, 8.346, 22.842], [8.901, 4.524, 19.312], [10.451, 10.428, 12.848], [3.685, 8.56, 18.72], [5.505, 0.653, 22.896], [5.881, 10.237, 15.091], [3.554, 6.818, 17.81], [8.876, 1.751, 19.282], [7.321, 8.781, 18.745], [7.125, 0.274, 17.848], [0.247, 5.582, 21.086], [3.748, 7.057, 22.471], [7.566, 0.038, 15.917], [9.0, 9.714, 21.364], [7.509, 3.489, 15.609], [7.222, 5.358, 18.571], [6.922, 5.325, 16.503], [1.701, 3.115, 16.946], [8.569, 7.042, 18.868], [8.998, 5.905, 22.904], [0.249, 1.8, 22.474], [5.501, 9.718, 21.368], [5.427, 9.457, 19.308], [5.5, 5.909, 22.9], [9.176, 9.592, 15.054], [8.886, 8.3, 12.559], [3.818, 9.922, 17.123], [7.252, 0.332, 21.076], [5.499, 3.095, 22.848], [9.001, 3.092, 22.856], [1.999, 9.72, 21.365], [1.997, 8.348, 22.837], [0.249, 8.308, 20.884], [7.25, 7.054, 22.473], [0.249, 0.335, 21.078], [9.0, 4.464, 21.381], [7.259, 3.054, 20.895], [5.496, 8.349, 22.843], [1.875, 10.13, 14.676], [3.751, 8.309, 20.885], [1.819, 5.051, 16.572], [0.033, 3.77, 13.702], [2.978, 4.167, 18.555], [7.616, 3.234, 17.673], [6.269, 7.185, 16.037], [0.788, 2.544, 15.12], [7.255, 8.304, 20.886], [3.749, 5.581, 21.088], [4.104, 1.192, 13.818], [3.753, 0.335, 21.08], [5.5, 4.469, 21.378], [2.002, 3.094, 22.848], [6.133, 7.203, 18.132], [7.734, 8.539, 16.683], [7.717, 6.131, 12.046], [0.248, 7.056, 22.47], [0.076, 0.319, 16.976], [3.997, 9.673, 14.997], [8.999, 0.648, 22.894], [9.27, 9.576, 19.221], [7.252, 5.581, 21.087], [1.997, 4.467, 21.377], [3.752, 3.057, 20.891], [5.084, 2.068, 18.701], [8.524, 1.693, 15.363], [7.012, 1.856, 18.906], [9.261, 8.412, 16.058], [4.312, 3.459, 19.207], [4.561, 7.822, 15.311], [4.819, 8.824, 11.626], [1.887, 9.339, 19.202], [3.658, 9.481, 12.931], [2.976, 5.752, 12.194], [1.375, 7.932, 12.598], [3.837, 1.144, 17.75], [3.892, 0.572, 12.391], [0.006, 2.894, 17.881], [1.725, 9.685, 12.774], [5.746, 3.008, 14.935], [0.36, 2.654, 12.109], [9.123, 3.193, 18.548]]}, "structure_after_r2SCAN": {"cell_angstrom": [10.5, 10.5, 28.0], "elements": "O O O O O Si Si O Si Si Si Si O O O O O O Si O O O Si O Si Si O Si Si O O O O O O Si O O O O Si O O O O Si Si Si O O O Si Si Si O O O O O O O Si O O O Si O O Si Si O O Hf Hf O Hf Hf O Hf O O O O O Hf O O O O Hf O O Hf Hf Hf Hf Hf O Hf O O Hf Hf O O O O O O O O Hf O O Hf O Hf O O O O O Hf O O Hf O O O O O Hf O O O O Hf O Hf O O O Hf O O O Ga Be Be O Ga O O O O Ga Be O Ga O O Be", "tags": "111000101010110100111100010011000101110011101011010100111101110001110000212121122211121111122121111122212111222222222221211111122122211121121222111111111111111111", "positions_angstrom": [[7.281, 0.581, 9.767], [1.066, 7.94, 9.462], [1.928, 1.653, 18.344], [3.056, 2.138, 5.218], [9.836, 2.84, 7.511], [6.588, 8.017, 8.468], [7.468, 7.499, 12.946], [6.633, 6.939, 7.264], [2.671, 8.215, 9.218], [5.746, 5.693, 6.776], [6.136, 3.637, 10.947], [9.728, 3.36, 5.957], [9.396, 9.782, 10.431], [5.174, 0.283, 11.44], [7.892, 8.933, 8.313], [3.311, 2.314, 16.108], [4.562, 0.267, 6.386], [6.863, 2.815, 7.451], [7.667, 6.152, 10.454], [2.619, 3.288, 11.181], [6.823, 2.421, 11.754], [6.555, 7.23, 9.885], [1.737, 2.535, 6.052], [1.404, 1.349, 7.128], [3.181, 6.99, 6.631], [0.178, 6.573, 9.69], [0.522, 5.616, 8.46], [4.098, 9.515, 7.252], [9.095, 9.808, 12.038], [7.42, 7.166, 14.507], [2.936, 9.624, 8.404], [5.341, 8.984, 8.142], [10.031, 4.957, 6.082], [2.229, 0.786, 11.691], [1.696, 6.51, 6.23], [1.424, 2.127, 11.086], [3.516, 8.193, 10.56], [1.13, 6.356, 18.913], [3.284, 7.019, 8.266], [5.412, 4.876, 8.137], [4.056, 2.596, 14.644], [0.717, 1.794, 9.622], [7.214, 4.606, 10.212], [1.871, 3.975, 6.821], [10.152, 7.94, 16.859], [6.883, 3.196, 5.856], [2.218, 5.705, 17.916], [3.429, 4.28, 12.213], [3.531, 8.483, 6.13], [5.014, 4.356, 11.845], [0.426, 2.668, 5.096], [1.407, 6.404, 12.409], [5.512, 3.273, 8.251], [0.095, 1.511, 8.084], [9.046, 6.63, 9.752], [6.114, 8.228, 12.519], [0.604, 5.899, 11.08], [8.598, 4.225, 14.251], [6.562, 4.777, 5.727], [3.29, 3.74, 13.763], [7.748, 0.167, 12.311], [8.506, 10.186, 9.124], [9.449, 0.382, 7.986], [4.343, 6.039, 6.051], [8.344, 2.953, 5.249], [6.708, 0.865, 11.284], [5.377, 2.825, 9.767], [0.753, 5.534, 13.612], [0.892, 5.282, 6.922], [4.426, 1.811, 6.009], [4.299, 2.592, 7.432], [5.72, 2.302, 5.161], [6.985, 1.841, 22.45], [-0.079, 0.972, 18.788], [1.732, 0.697, 22.869], [10.194, 7.758, 18.761], [3.484, 1.847, 22.45], [5.291, 4.554, 19.28], [-0.05, 0.531, 15.042], [1.729, 5.951, 22.877], [-0.018, 3.1, 20.871], [8.732, 8.39, 22.819], [8.655, 4.557, 19.291], [10.342, 10.464, 12.843], [3.399, 8.609, 18.7], [5.237, 0.697, 22.873], [5.683, 10.302, 15.092], [3.313, 6.881, 17.76], [8.632, 1.783, 19.26], [7.061, 8.813, 18.725], [6.871, 0.308, 17.832], [-0.02, 5.626, 21.063], [3.48, 7.101, 22.447], [7.372, 0.081, 15.91], [8.733, 9.758, 21.341], [7.346, 3.534, 15.578], [6.979, 5.382, 18.536], [6.735, 5.362, 16.456], [1.466, 3.167, 16.933], [8.316, 7.074, 18.859], [8.73, 5.949, 22.88], [-0.019, 1.844, 22.45], [5.233, 9.762, 21.344], [5.155, 9.473, 19.28], [5.232, 5.953, 22.877], [8.983, 9.642, 15.033], [8.807, 8.322, 12.549], [3.571, 9.968, 17.109], [6.984, 0.376, 21.052], [5.231, 3.139, 22.824], [8.733, 3.135, 22.833], [1.731, 9.764, 21.341], [1.729, 8.392, 22.813], [-0.019, 8.352, 20.86], [6.983, 7.098, 22.449], [-0.019, 0.379, 21.055], [8.732, 4.508, 21.358], [6.991, 3.098, 20.871], [5.228, 8.393, 22.819], [1.722, 10.163, 14.673], [3.483, 8.353, 20.861], [1.55, 5.103, 16.561], [-0.108, 3.823, 13.671], [2.748, 4.23, 18.515], [7.386, 3.276, 17.651], [6.103, 7.219, 15.997], [0.591, 2.574, 15.091], [6.987, 8.348, 20.863], [3.481, 5.625, 21.064], [3.943, 1.249, 13.796], [3.485, 0.379, 21.057], [5.232, 4.513, 21.355], [1.734, 3.138, 22.825], [5.91, 7.23, 18.073], [7.527, 8.589, 16.673], [7.666, 6.155, 12.062], [-0.02, 7.1, 22.447], [-0.103, 0.343, 16.962], [3.819, 9.689, 15.003], [8.731, 0.692, 22.871], [9.022, 9.611, 19.188], [6.984, 5.625, 21.063], [1.729, 4.511, 21.354], [3.484, 3.101, 20.868], [4.846, 2.118, 18.689], [8.332, 1.734, 15.383], [6.772, 1.897, 18.869], [9.038, 8.438, 16.019], [4.068, 3.51, 19.171], [4.393, 7.847, 15.264], [4.738, 8.862, 11.641], [1.612, 9.428, 19.18], [3.55, 9.519, 12.922], [2.918, 5.806, 12.206], [1.283, 7.968, 12.587], [3.604, 1.194, 17.728], [3.778, 0.6, 12.385], [-0.232, 2.931, 17.856], [1.613, 9.724, 12.773], [5.581, 3.024, 14.949], [0.265, 2.697, 12.088], [8.887, 3.216, 18.539]]}, "run_times": ["melt and quench of 2 cells with the learned potential PET-MAD, 64 runs (162 atoms): 2,162 to 5,181 s each on 4 vCPUs (AMD EPYC, Intel Xeon).", "r²SCAN relaxation, 127 runs (162 atoms): 99 to 544 s each on 16 vCPUs (AMD EPYC, Intel Xeon).", "HSE06 single point, 4 runs (162 atoms): 390 to 727 s each on 16 vCPUs (AMD EPYC, Intel Xeon)."]}